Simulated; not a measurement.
{"formula": "C4H10Cl4S2Te", "space_group": "P2_1", "property": "relaxed structure and formation energy", "method": {"name": "r²SCAN+rVV10", "program": "dft", "known_error": "On molecular and organic crystals with hydrogen in our tests, none with a Hubbard U, it put 14 formation energies 0.1 eV per atom below their measured enthalpies, and made volumes 5% too small, on average. Its competing phases and elements may have used any of our builds. Put on one zero, their energies agreed within 0.13 meV per atom in nine of ten, but about one magnetic run in fifty ended in another state."}, "notes": ["The values with spin–orbit coupling rest on a further run, with no atom moved. All the others leave it out.", "The hull is built from a list of measured and predicted phases of these elements, in the same method. Most of those were relaxed by a learned potential and then loosely by DFT, which in a few left the potential's cell as it was.", "The formation energy leaves out zero-point energy, which matters with so much hydrogen.", "The cohesive energy is relative to free atoms, and not to free molecules.", "The groups are judged by their atoms' distances, and leave out bonds to metals.", "A label such as C1 counts that element's sites, in the structure's order.", "Our list of phases has no other structure of this formula, so none was compared.", "In a crystal of molecules, the gap in r²SCAN+rVV10 was typically 35 to 45% narrower than by G₀W₀ in our tests.", "With spin–orbit coupling a gap in r²SCAN+rVV10 is usually too narrow, so it needn't be nearer the real one than the gap without."], "values": {"formation_energy_eV_per_atom": -0.333, "energy_above_hull_meV_per_atom": 14, "cohesive_energy_eV_per_atom": 3.58, "band_gap_eV": 2.6, "gap_is_direct": false, "least_direct_gap_eV": 2.63, "density_g_per_cm3": 2.17, "volume_Å3_per_atom": 14.27, "magnetic_order": "none", "formation_energy_with_spin_orbit_eV_per_atom": -0.331, "band_gap_with_spin_orbit_eV": 2.38, "least_direct_gap_with_spin_orbit_eV": 2.38, "covalent_groups_of_non_metals_per_formula_unit": {"C4H10S2": 1, "TeCl4": 1}, "dimensions_of_bonding": 0, "is_polar": true, "nearest_neighbours_Å": {"C–H": 1.09, "C–S": 1.8, "Te–Cl": 2.46}, "neighbours": {"C1 and C2": "3 H at 1.09 Å and 1 S at 1.80 Å", "C3 and C4": "2 H at 1.09 Å (107 to 108° apart), 1 C at 1.51 Å and 1 S at 1.81 Å (C–C–S 116°)", "H1, H2, H3, H4, H5, H6, H7, H8, H9 and H10": "1 C at 1.09 Å", "Te": "4 Cl at 2.46 to 2.55 Å and 2 S at 2.75 and 2.86 Å [TeCl₄S₂ octahedron, angles 79 to 99°]", "S1 and S2": "2 C at 1.80 to 1.81 Å (103° apart) and 1 Te at 2.75 to 2.86 Å", "Cl1, Cl2, Cl3 and Cl4": "1 Te at 2.46 to 2.55 Å"}, "lowest_mixture_of_other_formulas": [{"formula": "C2H6TeSCl4", "space_group": "P2_1/c", "share_of_atoms": 0.667, "formation_energy_eV_per_atom": -0.429}, {"formula": "CH4", "space_group": "I-43m", "share_of_atoms": 0.238, "formation_energy_eV_per_atom": -0.258, "structure_is_from": "the Materials Project"}, {"formula": "C", "share_of_atoms": 0.048}, {"formula": "S", "share_of_atoms": 0.048}], "energy_above_that_mixture_meV_per_atom": 14}, "measured": ["Measured at 120 K: a = 7.400 Å, b = 11.512 Å, c = 8.051 Å and β = 117.05° (Gurnani et al., Dalton Transactions, 2009; COD 7001317). The relaxed volume is 1.9% smaller. In the measured cell, the relaxed fractional coordinates put every atom but H within 0.08 Å of its measured place, and every H within 0.22 Å. A measured place of H is often rough, above all where it was found with X-rays, which hardly see H and put it too near the atom that it is bonded to.", "Measured: volume 14.54 Å³/atom (120 K, diffraction)."], "structure": {"cell": {"a": 7.295, "b": 11.536, "c": 7.946, "beta": 116.32}, "sites": [["C", "2a", 0.0492, 0, 0.2597], ["C", "2a", 0.3227, 0.7367, 0.1637], ["C", "2a", 0.3915, 0.2149, 0.455], ["C", "2a", 0.4491, 0.0898, 0.4472], ["H", "2a", 0.0097, 0.588, 0.755], ["H", "2a", 0.0609, 0.4397, 0.731], ["H", "2a", 0.0784, 0.9767, 0.1408], ["H", "2a", 0.2285, 0.7805, 0.2188], ["H", "2a", 0.2333, 0.2338, 0.3572], ["H", "2a", 0.2898, 0.6441, 0.1492], ["H", "2a", 0.2954, 0.7738, 0.0284], ["H", "2a", 0.3983, 0.569, 0.4444], ["H", "2a", 0.4492, 0.0732, 0.3116], ["H", "2a", 0.4894, 0.2715, 0.4194], ["Te", "2a", 0.1882, 0.0974, 0.7456], ["S", "2a", 0.2815, 0.9827, 0.4733], ["S", "2a", 0.4142, 0.2661, 0.6792], ["Cl", "2a", 0.0597, 0.4503, 0.2326], ["Cl", "2a", 0.0952, 0.7137, 0.5122], ["Cl", "2a", 0.1948, 0.2279, 0.9927], ["Cl", "2a", 0.5003, 0.994, 0.9758]], "relaxed_in": "r²SCAN+rVV10", "before_relaxation": {"source": "a measured one from the Crystallography Open Database", "space_group": "P2_1", "cell": {"a": 7.4, "b": 11.512, "c": 8.051, "beta": 117.05}, "sites": [["C", "2a", 0.0471, 0, 0.2612], ["C", "2a", 0.3253, 0.7335, 0.1585], ["C", "2a", 0.3924, 0.2131, 0.4607], ["C", "2a", 0.4472, 0.0863, 0.45], ["H", "2a", 0.0005, 0.5801, 0.7449], ["H", "2a", 0.0564, 0.4462, 0.7407], ["H", "2a", 0.0722, 0.9847, 0.1537], ["H", "2a", 0.2377, 0.7778, 0.1973], ["H", "2a", 0.2512, 0.226, 0.3639], ["H", "2a", 0.2976, 0.6504, 0.1598], ["H", "2a", 0.298, 0.7569, 0.0322], ["H", "2a", 0.4132, 0.5723, 0.4509], ["H", "2a", 0.4477, 0.0737, 0.3286], ["H", "2a", 0.4814, 0.2627, 0.4289], ["Te", "2a", 0.189, 0.094, 0.747], ["S", "2a", 0.2798, 0.9798, 0.4742], ["S", "2a", 0.4117, 0.2622, 0.6821], ["Cl", "2a", 0.05, 0.4508, 0.2253], ["Cl", "2a", 0.0929, 0.7106, 0.5043], ["Cl", "2a", 0.1961, 0.2228, 0.9868], ["Cl", "2a", 0.4965, 0.9923, 0.9788]]}}, "notes_on_the_results": {"notes": ["DFT reaches this structure both by itself and after a learned potential has taken the relaxation's first steps. No distortion of lower symmetry was looked for, except any that an order of spins or orbitals brings, so the crystal may be unstable against one.", "The strongest bonds, judged by their lengths, form separate C₄H₁₀TeS₂Cl₄ groups, and the shortest contact between those is H–H at 2.47 Å. Between atoms other than H it is C–Cl at 3.30 Å.", "The formation energy is relative to graphite, H₂ molecules, trigonal Te, orthorhombic S₈ and Cl₂ molecules.", "The relaxed crystal is itself among the listed phases, and the Materials Project or the COD lists a sample in its space group.", "No moments survive from a start with parallel spins.", "The band gap is indirect, from Γ to the zone-boundary point k = (0.5, 0, −0.5). The least direct gap lies at Γ. Here k is in the reciprocal axes of the conventional cell."]}, "run_times": {"relaxation_and_ground_state": ["The learned potential PET-MAD, first guess at the structure, which DFT may not use (42 atoms): 16 s on 4 vCPUs (Intel Xeon).", "r²SCAN+rVV10 single point, 2 runs (42 atoms, spin-polarised): 18 s (18 k-points) and 20 s (20 k-points) on 16 vCPUs (AMD EPYC).", "r²SCAN+rVV10 single point (42 atoms, 12 k-points): 23 s on 4 vCPUs (AMD EPYC).", "r²SCAN+rVV10 relaxation, 3 runs (42 atoms): from 31 s (12 k-points, 9 steps) to 38 s (20 k-points, 12 steps) on 16 vCPUs (AMD EPYC), summing to 1.7 min.", "r²SCAN+rVV10 single point with band energies, 2 runs (42 atoms, 18 k-points): 26 s (bands at 34 k-points) and 39 s (bands at 68 k-points) on 16 vCPUs (AMD EPYC).", "r²SCAN+rVV10+SOC single point with band energies, 2 runs (42 atoms, 12 k-points): 25 s (bands at 12 k-points) and 32 s (with a search for the band edges over many further k-points) on 16 vCPUs (AMD EPYC).", "Together these used 73 vCPU-minutes."]}}